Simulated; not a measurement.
{"step": "TiCp2* + H* → Ti(Cp)* + CpH*", "abbreviations": {"CpH": "cyclopentadiene, C5H6", "Cp": "cyclopentadienyl, C5H5"}, "face": "TiN(100)", "about": "Part of a network of reactions for the thermal atomic layer deposition of TiN on itself. The slab was cut from the crystal at rev-vdW-DF2's lattice (a = 4.230 Å), and is 6.4 Å thick, with its lowest 50% of atoms held and N and Ti outermost. In rev-vdW-DF2 it had the lowest surface energy of 6 endings with the film's own formula, of 6 low-index faces that aren't polar, each in its smallest cell. In rev-vdW-DF2's tests of this slab with Cl, CO and an adatom, a finer k-mesh than the energies' moved an energy of adsorption by up to 0.03 eV (1.4%), a wider cell (where the site was the same) by 0.010 eV (0.5%), and more held layers by 0.12 eV (6.2%), where the percentages are of those energies' mean size. Its low work function can bring the program's warning of density in the vacuum, but 7.5 Å more vacuum moved the energies of NH₃, NH₂ and Br by under 0.001 eV (0.1% of their binding). Vibrations are taken on a rigid slab, so by the reduced mass the stretch of a bond to one of its N, other than H's, can be a quarter or more too low.", "method": "Plane-wave PAW DFT in our DFT code. rev-vdW-DF2 made the structures and vibrations, from starts that learned potentials proposed, and r²SCAN+rVV10, optB88-vdW and RPBE are single points on those structures. optB88-vdW is close kin to rev-vdW-DF2, so their agreement shows little, and RPBE has no dispersion, so it binds large fragments too weakly. A star marks what is adsorbed. Each fragment is alone in its cell on a clean face, where a film that grows is crowded and rough. Energies are electronic, with no zero-point energy unless they say so. The slab is Ti60N60, with its lowest 60 atoms held, in a cell of 1.34 nm² by 25 Å, with a dipole correction. Its k-mesh is 2×2 shifted for structures and 2×2 shifted for energies, which are extrapolated from a Gaussian smearing of 0.2 eV. Each energy had a search for lower electronic states. rev-vdW-DF2's also tested for a magnet, and the other methods have spin only where it found one. Wavenumbers are with the slab held still, so by the reduced mass the stretch of a bond to one of its atoms is too low, by up to about half where that atom is much the lighter. Reactants and products are each at their lowest found, and apart, from runs that aren't among those timed here. Atoms count as bonded within 1.22 times the sum of their covalent radii plus 0.1 Å, and hollows of different stacking aren't told apart.", "search": "The learned potential PET-MAD began 64 scans, and refined the lowest. Another learned potential climbed from 32 copies of the lowest tops. DFT tried 2 of the lowest paths, and a lower one may exist. Moves between sites and conformers are taken to be faster than the step. One calculator jumped between all these structures, which is the likely cause of any warning on its trajectory's energy.", "known_errors": ["Against 15 barriers of small molecules on Ru, Rh, Ir and NiAl, derived from measurements (three are those of functionals that match molecular beams, one of them RPBE), the mean absolute error was 0.41 eV (46% of the mean size) in rev-vdW-DF2, 0.50 (55%) in r²SCAN+rVV10, 0.35 (39%) in optB88-vdW and 0.16 (18%) in RPBE. On average rev-vdW-DF2 put the 7 from the gas 0.56 eV (77%) too low, the 5 splittings on the surface 0.29 eV (31%) too low and the 3 recombinations 0.28 eV (22%) too high. In rev-vdW-DF2, 29 differences between them of over 0.2 eV (0.87 on average) were 58% off, and 86% had the right sign. So rev-vdW-DF2 missed our pass mark (0.2 eV and 25%, with differences under 50% off and 85% right in sign). RPBE met it. Trends between faces are barely tested. No measured case had a halogen, a precursor or a large ligand, or was on Mo or a silicide.", "In all 26 whole reactions that were checked against tabulated enthalpies (of metal halides, carbonyls and RuO₄), all four methods put the way from the gaseous precursor to the film too far uphill, by a mean 1.6 to 1.9 eV a molecule (47% to 57% of the mean size). Their spread doesn't show this error, and how it's shared among the steps is unknown.", "A random 162 steps were searched again on PET-MAD alone, about three times as hard and from another seed. In rev-vdW-DF2 its top was over 0.1 eV lower (about 14% of a typical barrier) in 24, and that much higher in 11. Only 10 of the lower ones were converged saddles that lead to the products, and those were at most 0.5 eV lower.", "As a test of the program alone, VASP made r²SCAN+rVV10 single points on the same structures for 1099 steps of smaller fragments without spin. Its barriers differed from our DFT code's by a mean 0.004 eV (0.6% of their mean size), and by at most 0.03."], "outcome": "The top is a saddle that was converged on DFT's forces, with a negative curvature along its mode. DFT relaxations from its two sides gave the structures before and after it. Those could stop at 0.05 eV/Å, so either may be a shelf and no true minimum. It's the highest point of a path of several stages, not all of which DFT followed.", "top_above_the_reactants_eV": {"r²SCAN+rVV10": 1.2, "optB88-vdW": 1.11, "RPBE": 1.17}, "reaction_energy_eV": {"rev-vdW-DF2": 0.63, "r²SCAN+rVV10": 0.72, "optB88-vdW": 0.62, "RPBE": 0.11, "range": "0.61 eV, 117% of their mean size (0.10 eV without RPBE)", "signs": "agree"}, "rates": {"about": "By transition-state theory, at kT/h over the highest in free energy of the top and the two sides, with no tunnelling, diffusion or count of equivalent paths. Where two fragments meet, a constant is per site, and is to be multiplied by both coverages. The adsorbate's atoms vibrate harmonically on a rigid slab, with imaginary modes and those under 50 cm⁻¹ raised to that, which understates the entropy of what is loosely bound.", "°C": [200, 300, 400], "forward": {"rev-vdW-DF2_zero_point_change_to_the_top_eV": -0.08, "rev-vdW-DF2_prefactor_over_the_top_at_300_°C_per_s": "5.3e+12", "log10_rate_constant_per_s": {"rev-vdW-DF2": [3.2, 4.9, 6.1], "r²SCAN+rVV10": [0.8, 2.9, 4.4], "optB88-vdW": [1.8, 3.7, 5.1], "RPBE": [1.2, 3.2, 4.6], "range": [2.4, 2.0, 1.7], "range_without_RPBE": [2.4, 2.0, 1.7]}}, "backward": {"rev-vdW-DF2_zero_point_change_to_the_top_eV": -0.2, "rev-vdW-DF2_prefactor_over_the_top_at_300_°C_per_s": "9.2e+10", "log10_rate_constant_per_s": {"rev-vdW-DF2": [9.4, 9.7, 9.9], "r²SCAN+rVV10": [7.9, 8.5, 8.8], "optB88-vdW": [7.9, 8.4, 8.8], "RPBE": [1.8, 3.4, 4.6], "range": [7.6, 6.3, 5.3], "range_without_RPBE": [1.5, 1.3, 1.1]}}}, "in_rev-vdW-DF2": {"apart": {"TiCp2*": "Ti to 1 N and 4 Ti; C to 1 Ti (×2); H to 1 Ti (×2)", "H*": "H to 1 Ti", "Ti(Cp)*": "Ti to 1 N and 4 Ti", "CpH*": "no bond to the slab"}, "along_the_path": {"before": {"eV_against_the_top_on_the_structures_mesh": -0.61, "parting_Ti1–C10_Å": 2.35, "forming_C2–H22_Å": 2.28, "bonded": "Ti to 1 N and 4 Ti; C to 1 Ti; H to 1 N"}, "top": {"eV_against_the_top_on_the_structures_mesh": 0.0, "parting_Ti1–C10_Å": 2.31, "forming_C2–H22_Å": 1.35, "bonded": "Ti to 1 N and 4 Ti; C to 1 Ti (×2)"}, "after": {"eV_against_the_top_on_the_structures_mesh": -1.02, "parting_Ti1–C10_Å": 2.15, "forming_C2–H22_Å": 1.1, "bonded": "Ti to 1 N and 4 Ti; C to 1 Ti (×3)"}}, "at_the_top": {"bonds_to_the_slab_Å": {"Ti1–N(s)": [1.99], "Ti1–Ti(s)": [2.96, 2.99, 3.06, 3.1], "C10–Ti(s)": [2.61], "C12–Ti(s)": [2.61]}, "own_bonds_Å": {"C2–C4": 1.45, "C4–C6": 1.39, "Ti1–C8": 2.34, "C6–C8": 1.43, "Ti1–H9": 2.0, "Ti1–C10": 2.31, "C2–C10": 1.47, "C8–C10": 1.4, "Ti1–H11": 2.0, "Ti1–C12": 2.24, "Ti1–C14": 2.32, "C12–C14": 1.44, "Ti1–C16": 2.42, "C14–C16": 1.42, "Ti1–C18": 2.41, "C16–C18": 1.42, "Ti1–C20": 2.31, "C12–C20": 1.45, "C18–C20": 1.42, "C2–H22": 1.35}, "bader_charge_e": 0.19, "bader_charges_e": {"Ti1": 1.22, "C2": -0.15, "C4": -0.05, "C6": -0.05, "C8": -0.18, "C10": -0.3, "C12": -0.29, "C14": -0.16, "C16": -0.12, "C18": -0.12, "C20": -0.17}, "work_function_eV": {"clean": 3.18, "with_it": 3.16}, "d_band_centre_of_the_bonded_atoms_when_clean_eV": 0.79, "largest_move_of_a_slab_atom_Å": 0.13, "wavenumbers_cm-1": "1221i 60 64 72 99 108 124 144 168 195 233 245 274 308 364 376 553 587 590 594 628 697 721 733 748 782 802 812 818 823 841 878 884 908 973 987 990 1015 1032 1053 1053 1067 1098 1102 1204 1224 1242 1272 1312 1341 1352 1401 1403 1410 1465 1513 2507 2537 2970 3050 3104 3118 3120 3131 3148 3151", "structure_Å": "Ti1 0.00 0.00 2.02; C2 -3.49 1.29 2.66; H3 -4.31 0.63 2.94; C4 -3.34 2.65 3.15; H5 -4.18 3.31 3.39; C6 -2.00 3.00 3.11; H7 -1.58 3.98 3.32; C8 -1.25 1.85 2.74; H9 -0.14 1.94 2.50; C10 -2.12 0.79 2.47; H11 -1.93 -0.33 2.40; C12 1.84 -1.18 2.53; H13 2.63 -1.67 1.94; C14 0.76 -1.87 3.17; H15 0.43 -2.88 2.95; C16 0.26 -1.02 4.19; H17 -0.60 -1.23 4.83; C18 1.02 0.17 4.20; H19 0.84 1.03 4.85; C20 1.99 0.11 3.17; H21 2.78 0.83 2.97; H22 -3.71 1.68 1.38; Ti(s) 1.16 1.78 -0.09; Ti(s) 1.87 -1.21 -0.08; Ti(s) -1.80 1.01 -0.11; Ti(s) -1.11 -1.97 -0.09; N(s) 0.01 -0.09 0.03"}}, "notes": ["Whatever has over nine atoms other than H is in a wider cell than the rest. Each energy is taken against its own cell's clean slab."], "run_times": ["a search for a fragment's poses with the learned potential PET-MAD (141 atoms): 1,121 s on 16 vCPUs (Intel Xeon).", "a search for a step's saddles with the learned potential PET-MAD (142 atoms): 5,697 s on 16 vCPUs (AMD EPYC).", "rev-vdW-DF2 search for a saddle and its ends in our DFT code, with the learned potential PET-MAD choosing the steps (142 atoms): 4,080 s on 16 vCPUs (AMD EPYC).", "rev-vdW-DF2 relaxation of a slab in our DFT code (120 atoms): 53 s on 16 vCPUs (AMD EPYC).", "rev-vdW-DF2 single point on a slab in our DFT code, with a search for lower electronic states, 3 runs (120 to 142 atoms): 85 to 949 s each on 16 vCPUs (AMD EPYC, Intel Xeon).", "r²SCAN+rVV10 single point on a slab in our DFT code, with a search for lower electronic states, 2 runs (120 to 142 atoms): 297 to 932 s each on 16 vCPUs (Intel Xeon).", "optB88-vdW single point on a slab in our DFT code, with a search for lower electronic states, 2 runs (120 to 142 atoms): 63 to 104 s each on 16 vCPUs (AMD EPYC, Intel Xeon).", "RPBE single point on a slab in our DFT code, with a search for lower electronic states, 2 runs (120 to 142 atoms): 45 to 143 s each on 16 vCPUs (Intel Xeon).", "searches for saddles and their ends with a learned potential, and not DFT (142 atoms): 25 s on one shared H100.", "rev-vdW-DF2 force constants of an adsorbate by finite differences in our DFT code, 4 runs (142 atoms): 1,568 to 6,829 s each on 16 vCPUs (AMD EPYC, Intel Xeon)."]}